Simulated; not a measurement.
{"formula": "VAl3", "space_group": "I4/mmm", "property": "magnetic order and moments", "units": {"net spin moment": "μB per formula unit", "spin moment of V": "μB"}, "notes": ["An atom's calculated moment is the spin within a sphere whose radius is about 0.4 of its shortest bond. That isn't what is measured: in an ionic crystal it leaves out part of the ion's spin, a tenth in one test. So no difference from a measured moment is worked out.", "A ground state's magnetic order is among collinear orders.", "A ground state's net spin moment is of the spins alone.", "A ground state's spin moment of V is of the spin within an atomic sphere.", "A hybrid's magnetic order is among a few collinear orders from r²SCAN's search.", "The starting structure is a calculated one from the Materials Project, with 4 atoms in the primitive cell.", "Each ground state has the lowest of a few collinear magnetic orders, which needn't be the real crystal's.", "A method without structure_from relaxed the crystal itself. Its time sums all of its runs on this crystal, with any search of magnetic orders. A method with structure_from starts from that ground state, whose runs its time leaves out, and so does one with relaxed_again_from, which then relaxes the crystal by its own method. Runs on elements and free atoms, which many crystals share, are mostly left out too. Machines differ, so like runs' times can differ severalfold. K-points are counted before symmetry."], "calculated": {"the local density approximation": [{"method": "LDA", "program": "our DFT code", "values": {"magnetic order": "none", "net spin moment": 0.0, "spin moment of V": 0.0}, "vCPU_hours": 0.046, "longest_run": "Our DFT code, LDA relaxation (4 atoms, 3,888 k-points, 4 steps): 9 s on 4 vCPUs (AMD EPYC)"}], "GGAs": [{"method": "AM05", "program": "VASP 6.6.1", "values": {"magnetic order": "none", "net spin moment": 0.0, "spin moment of V": 0.0}}, {"method": "BLYP", "program": "our DFT code", "values": {"magnetic order": "none", "net spin moment": 0.0, "spin moment of V": 0.0}, "vCPU_hours": 0.077, "longest_run": "Our DFT code, BLYP single point with band energies (4 atoms, 864 k-points, bands at 992 k-points): 6 s on 4 vCPUs (AMD EPYC)"}, {"method": "PBE", "program": "VASP 6.6.1", "values": {"magnetic order": "none", "net spin moment": 0.0, "spin moment of V": 0.0}}, {"method": "PBE", "program": "our DFT code", "values": {"magnetic order": "none", "net spin moment": 0.0, "spin moment of V": 0.0}, "vCPU_hours": 0.06, "longest_run": "Our DFT code, PBE relaxation (4 atoms, 3,888 k-points, 4 steps): 9 s on 4 vCPUs (AMD EPYC)"}, {"method": "PBEsol", "program": "our DFT code", "values": {"magnetic order": "none", "net spin moment": 0.0, "spin moment of V": 0.0}, "vCPU_hours": 0.061, "longest_run": "Our DFT code, PBEsol relaxation (4 atoms, 3,888 k-points, 5 steps): 9 s on 4 vCPUs (AMD EPYC)"}, {"method": "PBEsol", "program": "VASP 6.6.1", "values": {"magnetic order": "none", "net spin moment": 0.0, "spin moment of V": 0.0}}, {"method": "revPBE", "program": "our DFT code", "values": {"magnetic order": "none", "net spin moment": 0.0, "spin moment of V": 0.0}, "vCPU_hours": 0.074, "longest_run": "Our DFT code, revPBE single point with band energies (4 atoms, 864 k-points, bands at 992 k-points): 6 s on 4 vCPUs (AMD EPYC)"}, {"method": "RPBE", "program": "our DFT code", "values": {"magnetic order": "none", "net spin moment": 0.0, "spin moment of V": 0.0}, "vCPU_hours": 0.076, "longest_run": "Our DFT code, RPBE single point with band energies (4 atoms, 864 k-points, bands at 992 k-points): 6 s on 4 vCPUs (AMD EPYC)"}], "GGAs with dispersion forces": [{"method": "BEEF-vdW", "program": "VASP 6.6.1", "values": {"magnetic order": "none", "net spin moment": 0.0, "spin moment of V": 0.0}}, {"method": "optB86b-vdW", "program": "VASP 6.6.1", "values": {"magnetic order": "none", "net spin moment": 0.0, "spin moment of V": 0.0}}, {"method": "optB88-vdW", "program": "VASP 6.6.1", "values": {"magnetic order": "none", "net spin moment": 0.0, "spin moment of V": 0.0}}, {"method": "PBE+D3", "program": "our DFT code", "values": {"magnetic order": "none", "net spin moment": 0.0, "spin moment of V": 0.0}, "vCPU_hours": 0.061, "longest_run": "Our DFT code, PBE+D3 relaxation (4 atoms, 3,888 k-points, 4 steps): 8 s on 4 vCPUs (AMD EPYC)"}, {"method": "rev-vdW-DF2", "program": "VASP 6.6.1", "values": {"magnetic order": "none", "net spin moment": 0.0, "spin moment of V": 0.0}}, {"method": "revPBE+D3", "program": "our DFT code", "values": {"magnetic order": "none", "net spin moment": 0.0, "spin moment of V": 0.0}, "vCPU_hours": 0.048, "longest_run": "Our DFT code, revPBE+D3 relaxation (4 atoms, 3,888 k-points, 5 steps): 9 s on 4 vCPUs (AMD EPYC)"}, {"method": "rVV10", "program": "VASP 6.6.1", "values": {"magnetic order": "none", "net spin moment": 0.0, "spin moment of V": 0.0}}, {"method": "vdW-DF-cx", "program": "VASP 6.6.1", "values": {"magnetic order": "none", "net spin moment": 0.0, "spin moment of V": 0.0}}, {"method": "vdW-DF2", "program": "VASP 6.6.1", "values": {"magnetic order": "none", "net spin moment": 0.0, "spin moment of V": 0.0}}, {"method": "vdW-DF3-opt2", "program": "VASP 6.6.1", "values": {"magnetic order": "none", "net spin moment": 0.0, "spin moment of V": 0.0}}], "meta-GGAs": [{"method": "LAK", "program": "VASP 6.6.1", "values": {"magnetic order": "none", "net spin moment": 0.0, "spin moment of V": 0.0}}, {"method": "MS2", "program": "VASP 6.6.1", "values": {"magnetic order": "none", "net spin moment": 0.0, "spin moment of V": 0.0}}, {"method": "OFR2", "program": "VASP 6.6.1", "values": {"magnetic order": "none", "net spin moment": 0.0, "spin moment of V": 0.0}}, {"method": "r²SCAN", "program": "our DFT code", "values": {"magnetic order": "none", "net spin moment": 0.0, "spin moment of V": 0.0}, "vCPU_hours": 0.12, "longest_run": "Our DFT code, r²SCAN single point with band energies (4 atoms, 864 k-points, bands at 1,223 k-points): 12 s on 4 vCPUs (Intel Xeon 6975P-C)"}, {"method": "r²SCAN", "program": "VASP 6.6.1", "values": {"magnetic order": "none", "net spin moment": 0.0, "spin moment of V": 0.0}}, {"method": "r²SCAN", "program": "ABINIT 10.8.3", "values": {"magnetic order": "none", "net spin moment": 0.0, "spin moment of V": 0.0}}, {"method": "r²SCAN+D3", "program": "our DFT code", "values": {"magnetic order": "none", "net spin moment": 0.0, "spin moment of V": 0.0}, "vCPU_hours": 0.16, "longest_run": "Our DFT code, r²SCAN+D3 relaxation (4 atoms, 3,888 k-points, 5 steps): 18 s on 16 vCPUs (Intel Xeon)"}, {"method": "r²SCAN+D4", "program": "our DFT code", "values": {"magnetic order": "none", "net spin moment": 0.0, "spin moment of V": 0.0}, "vCPU_hours": 0.11, "longest_run": "Our DFT code, r²SCAN+D4 relaxation (4 atoms, 3,888 k-points, 4 steps): 8 s on 16 vCPUs (AMD EPYC)"}, {"method": "r²SCAN+rVV10", "program": "our DFT code", "values": {"magnetic order": "none", "net spin moment": 0.0, "spin moment of V": 0.0}, "vCPU_hours": 0.14, "longest_run": "Our DFT code, r²SCAN+rVV10 relaxation (4 atoms, 3,888 k-points, 4 steps): 8 s on 16 vCPUs (AMD EPYC)"}, {"method": "r²SCAN-L", "program": "VASP 6.6.1", "values": {"magnetic order": "none", "net spin moment": 0.0, "spin moment of V": 0.0}}, {"method": "SCAN", "program": "VASP 6.6.1", "qualified_as": {"net spin moment": "in its own antiferromagnetic order"}, "values": {"magnetic order": "antiferromagnetic", "net spin moment": 0.0, "spin moment of V": 0.35}}], "hybrid functionals": [{"method": "B3LYP", "program": "our DFT code", "values": {"magnetic order": "none", "net spin moment": 0.0, "spin moment of V": 0.0}, "vCPU_hours": 2.1, "longest_run": "Our DFT code, B3LYP single point (4 atoms, 432 k-points, spin-polarised): 4.7 min on 16 vCPUs (Intel Xeon)"}, {"method": "HSE06", "program": "our DFT code", "values": {"magnetic order": "none", "net spin moment": 0.0, "spin moment of V": 0.0}, "vCPU_hours": 1.2, "longest_run": "Our DFT code, HSE06 single point (4 atoms, 432 k-points, spin-polarised): 96 s on 16 vCPUs (Intel Xeon)"}, {"method": "HSE06+D3", "program": "our DFT code", "values": {"magnetic order": "none", "net spin moment": 0.0, "spin moment of V": 0.0}, "vCPU_hours": 0.87, "longest_run": "Our DFT code, HSE06+D3 relaxation (4 atoms, 432 k-points, 5 steps): 76 s on 16 vCPUs (Intel Xeon)"}, {"method": "HSEsol", "program": "our DFT code", "values": {"magnetic order": "none", "net spin moment": 0.0, "spin moment of V": 0.0}, "vCPU_hours": 1.2, "longest_run": "Our DFT code, HSEsol single point (4 atoms, 432 k-points, spin-polarised): 1.9 min on 16 vCPUs (AMD EPYC)"}, {"method": "PBE0", "program": "our DFT code", "values": {"magnetic order": "none", "net spin moment": 0.0, "spin moment of V": 0.0}, "vCPU_hours": 1.8, "longest_run": "Our DFT code, PBE0 single point (4 atoms, 432 k-points, spin-polarised): 2.4 min on 16 vCPUs (Intel Xeon)"}, {"method": "r²SCAN0", "program": "our DFT code", "values": {"magnetic order": "none", "net spin moment": 0.0, "spin moment of V": 0.0}, "vCPU_hours": 1.7, "longest_run": "Our DFT code, r²SCAN0 relaxation (4 atoms, 432 k-points, 5 steps): 1.9 min on 16 vCPUs (Intel Xeon)"}, {"method": "r²SCANh", "program": "our DFT code", "values": {"magnetic order": "none", "net spin moment": 0.0, "spin moment of V": 0.0}, "vCPU_hours": 1.4, "longest_run": "Our DFT code, r²SCANh single point (4 atoms, 432 k-points, spin-polarised): 1.9 min on 16 vCPUs (AMD EPYC)"}]}, "without_a_value": [{"methods": ["PBE+U in our DFT code"], "why": "Our set-up doesn't run it: PBE+U's Hubbard U and elements' energies were fitted to oxides, and don't hold in an alloy."}, {"methods": ["revTPSS in VASP"], "why": "It gave no result. The electrons did not reach self-consistency."}]}